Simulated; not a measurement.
{"formula": "NaGeTaO5", "space_group": "C2/c", "property": "electric field gradients and quadrupole couplings", "method": {"name": "r²SCAN", "program": "dft", "known_error": "In our tests on 74 crystals, 83 quadrupole couplings of various elements lay typically 10% from the measured ones, and within 25% four times in five, though small ones can be far off."}, "notes": ["The gradients are for atoms at rest. Vzz is the tensor's principal value of largest size. A coupling is the size of eQVzz/h, for the isotope's tabulated quadrupole moment Q (Stone, IAEA, INDC(NDS)-0833, 2021). A site's number counts its element's sites in the structure's order.", "Spin–orbit coupling is left out, which can move the gradients at and beside Ta. In our tests it moved some heavy elements' by next to nothing, and Bi's in Bi₂Se₃ by over half.", "The remaining notes are on the crystal's structure and ground state.", "In a wide-gap oxide of Ti, V, Nb, Ta, Mo or W, the gap in r²SCAN is typically 0 to 15% below the measured edge of absorption, by our tests."], "caution": "Some of these results are doubtful; see the notes after them.", "values": {"sites": {"Na": {"Vzz_1e21_V_per_m2": 1.28, "asymmetry": 0.5, "Vzz_axis": "at 90° to its shortest bond (to O)", "isotope": "23Na", "quadrupole_coupling_size_MHz": 3.23, "highest_NQR_line_MHz": 1.68}, "Ge": {"Vzz_1e21_V_per_m2": -1.91, "asymmetry": 0.77, "isotope": "73Ge", "quadrupole_coupling_size_MHz": 9.05, "highest_NQR_line_MHz": 1.43}, "Ta": {"Vzz_1e21_V_per_m2": -19.3, "asymmetry": 0.6, "isotope": "181Ta", "quadrupole_coupling_size_MHz": 1480, "highest_NQR_line_MHz": 305}, "O1": {"Vzz_1e21_V_per_m2": -1.01, "asymmetry": 0.89, "isotope": "17O", "quadrupole_coupling_size_MHz": 0.626, "highest_NQR_line_MHz": 0.169}, "O2": {"Vzz_1e21_V_per_m2": 9.05, "asymmetry": 0.12, "isotope": "17O", "quadrupole_coupling_size_MHz": 5.6, "highest_NQR_line_MHz": 1.68}, "O3": {"Vzz_1e21_V_per_m2": 8.86, "asymmetry": 0.13, "isotope": "17O", "quadrupole_coupling_size_MHz": 5.48, "highest_NQR_line_MHz": 1.64}}}, "structure": {"cell": {"a": 6.851, "b": 8.914, "c": 7.412, "beta": 114.89}, "sites": [["Na", "4e", 0, 0.3264, 0.25], ["Ge", "4e", 0, 0.6823, 0.25], ["Ta", "4a", 0, 0, 0], ["O", "4e", 0, 0.0665, 0.25], ["O", "8f", 0.0976, 0.2058, 0.6118], ["O", "8f", 0.1957, 0.4391, 0.911]], "relaxed_in": "r²SCAN", "starting_structure": "a measured one from the Crystallography Open Database"}, "ground_state": {"method": "r²SCAN", "program": "dft", "energy_above_hull_meV_per_atom": 0, "magnetic_order": "none"}, "notes_on_the_results": {"notes": ["Where the asymmetry is near 1, Vzz's sign and axis say little."]}, "run_times": {"this_property": ["r²SCAN single point with electric field gradients (16 atoms, 180 k-points): 6 s on 16 vCPUs (AMD EPYC)."]}}